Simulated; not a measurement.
{"formula": "Na3H5Se4O16", "space_group": "P-1", "property": "Bader charges", "method": {"name": "r²SCAN, with Bader's analysis of the density", "program": "our DFT code", "known_error": "In our tests on over 100 crystals, our DFT code's and VASP's mean charges of an element differed by 0.01 e in the median, and by about 0.3 e at most, in perchlorates, where our DFT code's match a calculation with all the electrons."}, "notes": ["A Bader charge is not an oxidation state: in a salt it's usually smaller, and in an alloy it also counts how the atoms share the space.", "Our own script averages the atoms' charges, and gives any maximum of the density on a bond between two like atoms of a non-metal or metalloid to those atoms.", "The remaining notes are on the crystal's structure and ground state.", "The gap in r²SCAN is typically 20 to 30% too narrow, by our tests."], "values": {"mean_charges_e": {"Na": 0.91, "H": 0.66, "Se": 2.98, "O": -1.12}, "mean_basin_volumes_Å3": {"Na": 8.5, "H": 1.4, "Se": 8.3, "O": 17.6}}, "structure": {"cell": {"a": 5.839, "b": 7.257, "c": 8.929, "alpha": 105.02, "beta": 91.78, "gamma": 105.64}, "sites": [["Na", "1a", 0, 0, 0], ["Na", "2i", 0.1947, 0.3717, 0.4194], ["H", "1d", 0.5, 0, 0], ["H", "2i", 0.1469, 0.3878, 0.884], ["H", "2i", 0.4075, 0.1245, 0.6387], ["Se", "2i", 0.2073, 0.8581, 0.3418], ["Se", "2i", 0.3318, 0.6735, 0.8251], ["O", "2i", 0.0298, 0.8309, 0.188], ["O", "2i", 0.108, 0.7593, 0.8018], ["O", "2i", 0.1187, 0.6772, 0.4208], ["O", "2i", 0.2583, 0.0791, 0.4644], ["O", "2i", 0.2614, 0.5206, 0.9439], ["O", "2i", 0.4231, 0.5595, 0.6686], ["O", "2i", 0.4388, 0.1431, 0.0674], ["O", "2i", 0.4745, 0.8473, 0.2687]], "relaxed_in": "r²SCAN", "starting_structure": "a measured one from the Crystallography Open Database"}, "ground_state": {"method": "r²SCAN", "program": "our DFT code", "energy_above_hull_meV_per_atom": 1, "magnetic_order": "none"}, "run_times": {"this_property": ["Our DFT code, r²SCAN single point with Bader charges (28 atoms, 120 k-points): 27 s on 16 vCPUs (AMD EPYC)."]}}